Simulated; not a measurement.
{"conductor": "NiSi (MnP type)", "space_group": "Pnma", "boundary": "(111) twin boundary", "disorientation_deg": 83, "guest": "Ti in place of Ni", "series": ["The resistance that guests add to the (111) twin boundary of NiSi (MnP type)", "The resistance that Ti adds to conductors' grain boundaries"], "method": "Landauer transmission at zero bias between two semi-infinite perfect crystals, from plane-wave PAW DFT in our DFT code, in r²SCAN, PBEsol and LAK (the meta-GGA of Lebeda, Aschebrock and Kümmel), all on one structure. The junction's potential comes from a slab of 160 atoms, with about 15 Å or more of each crystal, k-points that span 38 Å or more, a Gaussian smearing of 0.1 eV and no search for lower electronic states. Each crystal's potential comes from a bulk run of its own. The plane waves fade out smoothly around 480 eV in r²SCAN, 360 eV in PBEsol and 570 eV in LAK. The conductance per area, G, is averaged over the electrons' energies at 300 K, with the atoms at rest, and is summed over 855 inequivalent k-points in r²SCAN, which the program refined. With G₁ and G₂ the perfect crystals' ballistic conductances, the specific resistance is 1/G − (1/G₁ + 1/G₂)/2, a formula that takes the arriving electrons' directions to be randomised. 1 fΩ m² is 10⁻¹⁵ Ω m². Those sizes and methods are of the cell with 2.63 guests per nm². The clean boundary has the same cutoffs, in its own repeat.", "structure_found_by": "The clean boundary is flat, ordered and at 0 K. 1,863 trials on interatomic potentials, ranked by the learned potential PET-MAD, proposed its forms, at the crystal's own composition. r²SCAN relaxed the best in a periodic bicrystal, whose boundaries are about 13 Å apart, and this is the lowest that ended soundly, or the simplest that ties with it. It was then set between two perfect crystals at r²SCAN's lattice, which were held at the offset of that bicrystal's grains, and r²SCAN relaxed the 20 Å between them again, in a slab with about 7 Å or more of each. At 0.88 guests per nm², a learned potential proposed the guest's sites, r²SCAN relaxed 6 of them, and the lowest sound one was taken. Each denser cell starts from that site in a smaller repeat, with no new search, so it needn't be the lowest form at its coverage, and whether it would form wasn't calculated. Every cell was relaxed as a bicrystal with guests at one of its two boundaries, whose grains could part and slide, and then between perfect crystals as the clean one was. The guests are an ordered array, and not a random one. The dilute guest had no moment over 0.1 μB, so no cell has spin.", "tests": "On 15 ordered grain boundaries in 11 conductors, 25 Å of each crystal in the slab changed the resistance by at most 0.5%. Relaxing a region about 10 Å thicker around each of those boundaries changed its resistance by at most 2%. As a second code, SIESTA with TBtrans repeated 200 of our smaller ordered boundaries in PBEsol, on the same structures and by the same formula. Of those, 95 had a guest, and 183 were drawn at random. It gave no result on 2 more. Our DFT code's whole resistance differed from SIESTA's by a median 1.3%, and by at most 20%. In seven null tests, in which the guest was the host's own atom in a shaken supercell, the resistance came within 1.5% of the clean boundary's, and our margin for a real change is twice that. Without the refined run, what the guests add in the main method moved by a median 0.2% of the clean boundary's resistance, and by at most 3%, in 51 cells of 19 cases. A null test at copper's coherent twin was then 3.6% off, so without that run the margin is 7% at a boundary that reflects under a tenth.", "lab_check": "We found no usable measurement of what a known amount of an impurity adds to a boundary's resistance. On elemental metals' clean boundaries this method missed its lab check, as in earlier studies, since real polycrystals resisted up to several times as much.", "the_dilute_site": {"about": "In r²SCAN, PBEsol and RPBE, on r²SCAN's structures, scaled to each method's lattice, at a fixed length and at 0 K. A negative energy favours the boundary over the guest's lowest such site in the bulk. In 20 tests, twice the area moved such an energy by about 0.04 eV on average (3 to 6% of the mean size), and by 0.2 eV at most. The lab check above isn't of these energies.", "sort": "in place of Ni", "distance_from_the_boundary's_plane_A": 0.0, "segregation_energy_eV": {"r²SCAN": -1.51, "PBEsol": -1.46, "RPBE": -1.31}}, "by_coverage": [{"guests_per_nm2": 0.88, "guests'_spacing_along_their_rows_and_between_those_A": [10.1, 11.3], "doubts": ["Some of these results are doubtful; see the notes after them."], "results": {"r²SCAN": {"specific_resistance_fOhm_m2": 1.73, "conductance_per_fOhm_m2": 0.2971, "perfect_crystal's_ballistic_conductance_per_fOhm_m2": 0.612, "percent_of_channels_reflected": 51.5, "program's_estimate_of_the_k_sum's_error_in_the_conductance_percent": 0.8}, "PBEsol": {"specific_resistance_fOhm_m2": 1.66, "conductance_per_fOhm_m2": 0.3062, "perfect_crystal's_ballistic_conductance_per_fOhm_m2": 0.621, "percent_of_channels_reflected": 50.7, "program's_estimate_of_the_k_sum's_error_in_the_conductance_percent": 0.8}, "LAK": {"specific_resistance_fOhm_m2": 1.8, "conductance_per_fOhm_m2": 0.29, "perfect_crystal's_ballistic_conductance_per_fOhm_m2": 0.607, "percent_of_channels_reflected": 52.2, "program's_estimate_of_the_k_sum's_error_in_the_conductance_percent": 0.8}}, "clean_boundary's_specific_resistance_fOhm_m2": {"r²SCAN": 1.55, "PBEsol": 1.47, "LAK": 1.63}, "added_resistance_fOhm_m2": {"r²SCAN": 0.18, "PBEsol": 0.19, "LAK": 0.17}, "added_as_percent_of_the_clean": {"r²SCAN": 12, "PBEsol": 13, "LAK": 11}, "agreement": "All 3 methods with a value have it raise the resistance, by 11% to 13%.", "in_r²SCAN": {"guest's_neighbours_within_1.25_times_its_shortest_bonds_A": {"Si": [2.51, 2.51, 2.55, 2.55, 2.57, 2.57], "Ni": [2.69, 2.83, 2.84, 2.96, 2.96]}, "widening_over_the_clean_boundary_A": 0.02, "grains'_slide_from_the_start_A": 0.0, "largest_change_in_a_distance_under_3.5_A_from_the_start_A": 0.04, "guest's_Bader_charge_e": "left out, as the program doubted its basins"}, "notes_on_the_results": {"doubts": ["In r²SCAN and PBEsol and LAK this cell or the clean one lacks the second, refined self-consistent run, so their difference is less sure."]}}, {"guests_per_nm2": 2.63, "guests'_spacing_along_their_rows_and_between_those_A": [6.1, 6.2], "doubts": ["Some of these results are doubtful; see the notes after them."], "results": {"r²SCAN": {"specific_resistance_fOhm_m2": 2.35, "conductance_per_fOhm_m2": 0.2513, "perfect_crystal's_ballistic_conductance_per_fOhm_m2": 0.612, "percent_of_channels_reflected": 58.9, "program's_estimate_of_the_k_sum's_error_in_the_conductance_percent": 0.7}, "PBEsol": {"specific_resistance_fOhm_m2": 2.33, "conductance_per_fOhm_m2": 0.254, "perfect_crystal's_ballistic_conductance_per_fOhm_m2": 0.621, "percent_of_channels_reflected": 59.1, "program's_estimate_of_the_k_sum's_error_in_the_conductance_percent": 0.7}, "LAK": {"specific_resistance_fOhm_m2": 2.39, "conductance_per_fOhm_m2": 0.2477, "perfect_crystal's_ballistic_conductance_per_fOhm_m2": 0.607, "percent_of_channels_reflected": 59.2, "program's_estimate_of_the_k_sum's_error_in_the_conductance_percent": 0.7}}, "clean_boundary's_specific_resistance_fOhm_m2": {"r²SCAN": 1.55, "PBEsol": 1.47, "LAK": 1.63}, "added_resistance_fOhm_m2": {"r²SCAN": 0.79, "PBEsol": 0.86, "LAK": 0.76}, "added_as_percent_of_the_clean": {"r²SCAN": 51, "PBEsol": 58, "LAK": 47}, "agreement": "All 3 methods with a value have it raise the resistance, by 47% to 58%.", "in_r²SCAN": {"guest's_neighbours_within_1.25_times_its_shortest_bonds_A": {"Si": [2.52, 2.52, 2.54, 2.54, 2.56, 2.56], "Ni": [2.59, 2.86, 2.86, 2.99, 2.99]}, "widening_over_the_clean_boundary_A": 0.09, "grains'_slide_from_the_start_A": 0.01, "largest_change_in_a_distance_under_3.5_A_from_the_start_A": 0.17, "guest's_Bader_charge_e": 1.3}, "notes_on_the_results": {"doubts": ["In r²SCAN and PBEsol and LAK this cell or the clean one lacks the second, refined self-consistent run, so their difference is less sure."]}}], "the_boundary": {"about": "In r²SCAN, for the clean boundary in the periodic bicrystal. A bond joins unlike atoms within 2.94 Å. An atom is disturbed if its neighbours lie, as a root mean square, over a tenth of the shortest bond from their places in either grain.", "lattice_constants_A": [5.111, 3.345, 5.569], "energy_J_m2": 0.748, "excess_volume_A3_per_A2": 0.21, "repeat's_area_A2": 38.1, "the_boundary's_plane_is": "a mirror", "disturbed_atoms_per_nm2": 36.8, "net_bonds_missing_per_nm2": 10.5, "shortest_distances_A": {"bicrystal": {"Ni–Ni": 2.59, "Ni–Si": 2.23, "Si–Si": 2.27}, "bulk": {"Ni–Ni": 2.64, "Ni–Si": 2.26, "Si–Si": 2.65}}}, "structure_at_2.63_guests_per_nm2": {"guest's_place_among_the_atoms_between_counted_from_0": 32, "repeat_in_the_plane_A": [[6.1081, 0.0, 0.0], [-1.8314, 6.2326, 0.0]], "lower_crystal": {"fills_the_heights_below_A": 2.603, "vectors_A": [[6.1081, 0.0, 0.0], [-1.8314, 6.2326, 0.0], [-1.8314, 1.2567, 2.5006]], "atoms_A": [["Ni", 1.708, 2.51, 7.471], ["Ni", 2.865, 6.235, 8.683], ["Ni", 5.004, 6.255, 10.238], ["Ni", 3.847, 2.53, 9.027], ["Si", 2.44, 5.738, 6.384], ["Si", 2.133, 4.057, 9.241], ["Si", 4.272, 3.027, 11.325], ["Si", 4.579, 4.708, 8.468]]}, "atoms_between_A": [["Ni", 4.391, 2.481, 2.734], ["Si", 2.134, 2.189, 3.468], ["Ni", 0.422, 3.716, 3.681], ["Si", 1.829, 5.483, 3.82], ["Si", 4.274, 4.476, 3.88], ["Ni", 1.403, 0.01, 4.025], ["Si", -0.311, 1.537, 4.239], ["Ni", 3.542, 1.246, 4.97], ["Ni", 2.563, 3.737, 5.24], ["Si", 0.3, 3.441, 5.963], ["Ni", -1.409, 4.967, 6.184], ["Si", 1.824, 0.505, 6.315], ["Si", 2.447, 5.734, 6.389], ["Ni", 5.678, 1.272, 6.531], ["Si", 3.966, 2.792, 6.748], ["Ni", 1.712, 2.499, 7.454], ["Ni", 0.725, 4.979, 7.722], ["Si", 4.59, 4.677, 8.486], ["Ni", 2.871, 6.22, 8.678], ["Si", 0.014, 1.74, 8.843], ["Si", 2.462, 0.757, 8.853], ["Ni", 3.868, 2.518, 9.031], ["Si", 2.133, 4.032, 9.198], ["Ni", -0.151, 3.691, 10.053], ["Ni", -1.047, 6.213, 10.204], ["Si", 2.809, 5.915, 10.978], ["Ni", 2.877, 1.182, 11.115], ["Ni", 2.146, 3.666, 11.418], ["Si", 0.663, 1.93, 11.451], ["Si", 4.317, 2.9, 11.462], ["Si", 0.525, 5.245, 11.568], ["Ni", 5.014, 1.163, 12.755], ["Ti", 4.396, 5.104, 12.756], ["Si", 0.525, 5.243, 13.943], ["Si", 4.316, 2.9, 14.049], ["Si", 0.663, 1.929, 14.061], ["Ni", 2.145, 3.664, 14.093], ["Ni", 2.876, 1.181, 14.396], ["Si", 2.809, 5.914, 14.533], ["Ni", -1.048, 6.212, 15.307], ["Ni", -0.152, 3.69, 15.458], ["Si", 2.132, 4.03, 16.313], ["Ni", 3.867, 2.516, 16.48], ["Si", 2.461, 0.755, 16.658], ["Si", 0.013, 1.739, 16.669], ["Ni", 2.87, 6.218, 16.833], ["Si", 4.588, 4.675, 17.026], ["Ni", 0.723, 4.977, 17.789], ["Ni", 1.71, 2.497, 18.057], ["Si", 3.965, 2.79, 18.763], ["Ni", 5.676, 1.27, 18.98], ["Si", 2.445, 5.732, 19.122], ["Si", 1.822, 0.503, 19.196], ["Ni", -1.41, 4.965, 19.327], ["Si", 0.299, 3.439, 19.548], ["Ni", 2.561, 3.735, 20.271], ["Ni", 3.54, 1.244, 20.542], ["Si", -0.312, 1.535, 21.272], ["Ni", 1.402, 0.007, 21.486], ["Si", 4.272, 4.474, 21.632], ["Si", 1.827, 5.481, 21.691], ["Ni", 0.42, 3.714, 21.83], ["Si", 2.132, 2.187, 22.043], ["Ni", 4.389, 2.478, 22.777]], "upper_crystal": {"fills_the_heights_above_A": 22.908, "vectors_A": [[-6.1081, 0.0, 0.0], [1.8314, -6.2326, 0.0], [1.8314, -1.2567, 2.5006]], "atoms_A": [["Ni", 5.002, 6.253, 15.273], ["Ni", 3.845, 2.527, 16.485], ["Ni", 1.706, 2.507, 18.041], ["Ni", 2.863, 6.232, 16.829], ["Si", 4.27, 3.025, 14.186], ["Si", 4.577, 4.705, 17.043], ["Si", 2.438, 5.735, 19.127], ["Si", 2.131, 4.055, 16.27]]}}, "run_times": ["r²SCAN relaxation between two leads, in our DFT code (110 atoms): 18 s on one H200.", "r²SCAN relaxation of a bicrystal and its third vector, in our DFT code, 4 runs (80 to 240 atoms): 52 to 261 s each on 32 vCPUs (AMD EPYC, AMD EPYC 9755, Intel Xeon).", "r²SCAN relaxation between two leads, in our DFT code, 2 runs (110 to 330 atoms): 104 to 1,567 s each on 32 vCPUs (AMD EPYC, Intel Xeon).", "r²SCAN transmission in our DFT code (480 atoms): 795 s on one H100.", "PBEsol transmission in our DFT code (480 atoms): 398 s on one H100.", "LAK transmission in our DFT code (480 atoms): 1,777 s on one H100.", "r²SCAN transmission in our DFT code, 2 runs (160 atoms): 1,984 to 2,904 s each on 32 vCPUs (AMD EPYC 9755, Intel Xeon).", "PBEsol transmission in our DFT code, 2 runs (160 atoms): 1,133 to 2,837 s each on 32 vCPUs (Intel Xeon, Intel Xeon 6975P-C).", "LAK transmission in our DFT code, 2 runs (160 atoms): 2,753 to 3,006 s each on 32 vCPUs (AMD EPYC, AMD EPYC 9755)."]}